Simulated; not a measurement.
{"formula": "Sb2Se", "space_group": "C2/m", "property": "plasma frequency and Fermi velocity", "method": {"name": "r²SCAN+rVV10", "program": "The DFT code and BoltzTraP2 26.3.1", "known_error": "In our tests on 28 metals, its plasma frequencies missed the measured ones by 13% in the median and were mostly too high, most of all in the magnets Fe and FeSn, at 1.7 and 2.6 times the measured."}, "notes": ["BoltzTraP2 interpolated the bands from 952 irreducible k-points. The sums over the Fermi surface are at 300 K, without spin–orbit coupling. The plasma frequency is Drude's, unscreened. All electrons are taken to have one mean free path λ, which isn't calculated. Correlations that make electrons heavier are left out."], "caution": "The crystal's structure or ground state is in some doubt; see the notes after the results.", "structure": {"cell": {"a": 12.671, "b": 4.177, "c": 7.279, "beta": 121.47}, "sites": [["Sb", "2a", 0, 0, 0], ["Sb", "2d", 0, 0.5, 0.5], ["Sb", "4i", 0.1747, 0, 0.8291], ["Se", "4i", 0.3582, 0, 0.701]], "relaxed_in": "r²SCAN+rVV10", "starting_structure": "a calculated one from the Alexandria database"}, "values": {"plasma_frequency_eV": 6.64, "rms_fermi_velocity_1e5_m_per_s": 12.1, "resistivity_times_mean_free_path_1e-16_ohm_m2": 13.8, "lowest_plasma_frequency_eV": 6.01, "highest_plasma_frequency_eV": 7.35, "resistivity_times_mean_free_path_along_best_axis_1e-16_ohm_m2": 11.3, "resistivity_times_mean_free_path_along_worst_axis_1e-16_ohm_m2": 16.7}, "ground_state": {"method": "r²SCAN+rVV10", "program": "dft", "energy_above_hull_meV_per_atom": 75, "magnetic_order": "none"}, "notes_on_the_results": {"notes": ["The plasma frequency is 7.35 eV along a, 6.49 normal to the ab plane and 6.01 along b, with a root mean square of 6.64. On their own k-mesh, these sums have 0.32 states per eV and atom at the Fermi level.", "The resistivity times λ is 11.3 × 10⁻¹⁶ Ω m² along a, 14.4 normal to the ab plane and 16.7 along b, with a harmonic mean of 13.8.", "The remaining notes are on the crystal's structure and ground state.", "Another structure of this formula, one built by analogy with a form of Sb₂Te, in space group P-3m1, whose strongest bonds, judged by their lengths, form layers, lies 53 meV per atom below the crystal."]}, "run_times": {"this_property": ["r²SCAN+rVV10 single point with band energies, 5 runs (6 atoms, 288 k-points): from 8 s (bands at 144 k-points) to 18 s (bands at 952 k-points) on 16 vCPUs (AMD EPYC), summing to 60 s.", "BoltzTraP2, band interpolation and Boltzmann transport, 3 runs (6 atoms, 4 bands): from 12 s (144 irreducible k-points) to 13 s (952 irreducible k-points) on 4 vCPUs, summing to 38 s.", "Together these used 19 vCPU-minutes."]}}